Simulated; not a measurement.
{"material": "amorphous Al₀.₆Si₀.₄O₁.₇ on monolayer WS₂", "family": "amorphous insulators on monolayer channels", "design": {"channel": "WS2", "host": "Al", "guest": "Si", "share": 0.4, "nitrogen": 0}, "what": "one cell of amorphous Al₀.₆Si₀.₄O₁.₇", "formula": "Al26O73Si17", "method": "Quenched from the melt with the learned potential PET-MAD, which also gave the vibrations, and relaxed with its cell in r²SCAN (our DFT code). The gap with vibrations is from one snapshot, so its difference from the gap at rest is noisy. A gap is at Γ. It passes over one filled level for every 20 anions, and up to as many empty ones that are spread over fewer than ten atoms. The optical permittivity is from r²SCAN in VASP.", "check_against_measurements": {"summary": "This method failed its check, against 20 barriers for holes by photoemission on MoS₂ and WS₂ of one or more layers. A change of insulator was 1.31 eV off (root mean square), where 0.5 was allowed and predicting no change gives 1.28. The values were 1.0 eV off, and the worst, one each of TiO₂ and ZnO, 2.5 eV. Three changes of channel on silica were 0.95 eV off, against 0.57. Six conduction edges by internal photoemission were from 0.4 eV too low to 1.4 eV too high. These figures are from before hydrogen was tethered to the anions in the melt. The channel's gap, which the barrier for electrons subtracts, is unchecked, as are the density, the permittivity and the bonds.", "properties": {}}, "caveats": ["By our own rule, a cell is partly crystallised if its cations' strongest Bragg peak is over half a perfect crystal's. Glassy ones have 0.15 to 0.4 of it, and some lie between.", "The hybrid's gaps of these glasses can miss those of real films by about 2 eV either way. Silica's is 9.9 eV against a measured 8.9 (Afanas'ev and Stesmans, 2000)."], "quench_ps": 13.8, "partly_crystallised": false, "density_g_cm3": 2.575, "optical_permittivity_zz": 2.414, "gap_ev": {"r2scan": 4.845, "hse06": 5.95, "dielectric_dependent_pbe0": 8.392, "dielectric_dependent_pbe0_with_vibrations": 8.117}, "cations": {"Al": {"anions_around": 4.308, "median_bond_angstrom": 1.793}, "Si": {"anions_around": 4.0, "median_bond_angstrom": 1.623}}, "largest_force_left_ev_angstrom": 0.033, "structure_from_learned_potential": {"lattice_angstrom": [[11.563, 0.0, 0.0], [0.0, 11.563, 0.0], [0.0, 0.0, 11.563]], "sites_fractional": [["Al", 0.6254, 0.2949, 0.4038], ["O", 0.3918, 0.9923, 0.9697], ["O", 0.834, 0.5646, 0.902], ["O", 0.1908, 0.1742, 0.5629], ["O", 0.4323, 0.663, 0.7722], ["O", 0.3456, 0.7974, 0.3872], ["Al", 0.1132, 0.9834, 0.7766], ["Al", 0.0209, 0.4577, 0.3714], ["O", 0.1075, 0.3573, 0.4388], ["Si", 0.7969, 0.4572, 0.2553], ["O", 0.3252, 0.3269, 0.4904], ["O", 0.8597, 0.3227, 0.9198], ["Si", 0.3102, 0.043, 0.0885], ["Si", 0.2907, 0.705, 0.127], ["O", 0.5118, 0.417, 0.4181], ["O", 0.6292, 0.3045, 0.018], ["O", 0.5826, 0.8856, 0.0774], ["Si", 0.0926, 0.9368, 0.1833], ["O", 0.7083, 0.1689, 0.4107], ["O", 0.1663, 0.9639, 0.6176], ["Al", 0.3925, 0.4472, 0.1468], ["Al", 0.1412, 0.4457, 0.7802], ["O", 0.9127, 0.9327, 0.5274], ["O", 0.1573, 0.9274, 0.3112], ["Al", 0.8617, 0.4385, 0.8291], ["Al", 0.5247, 0.8012, 0.2505], ["O", 0.922, 0.4016, 0.2757], ["O", 0.8156, 0.9517, 0.094], ["O", 0.1385, 0.7642, 0.4651], ["O", 0.1938, 0.5736, 0.8569], ["O", 0.7452, 0.8877, 0.6915], ["O", 0.2333, 0.7413, 0.0078], ["O", 0.3888, 0.043, 0.202], ["O", 0.7652, 0.4368, 0.7012], ["Al", 0.6826, 0.8092, 0.8066], ["Si", 0.4268, 0.7095, 0.6412], ["O", 0.2005, 0.9577, 0.0946], ["O", 0.8054, 0.1224, 0.6276], ["O", 0.968, 0.9888, 0.769], ["Al", 0.9427, 0.7031, 0.2163], ["Al", 0.0185, 0.6819, 0.4278], ["O", 0.7017, 0.3899, 0.3236], ["Si", 0.4034, 0.3344, 0.3795], ["O", 0.9161, 0.7755, 0.3614], ["O", 0.9936, 0.4797, 0.743], ["O", 0.8495, 0.6942, 0.096], ["Si", 0.5379, 0.9553, 0.9665], ["Al", 0.2541, 0.4935, 0.9707], ["O", 0.597, 0.0797, 0.9541], ["O", 0.6368, 0.2604, 0.7899], ["Al", 0.7305, 0.8306, 0.0925], ["Al", 0.5314, 0.5658, 0.4549], ["Al", 0.6522, 0.892, 0.57], ["Si", 0.9886, 0.5884, 0.6462], ["O", 0.6387, 0.281, 0.5706], ["Al", 0.7336, 0.5865, 0.642], ["O", 0.9935, 0.5506, 0.5064], ["O", 0.5147, 0.9248, 0.3586], ["Si", 0.8703, 0.6862, 0.9557], ["Al", 0.421, 0.8797, 0.4836], ["Al", 0.868, 0.9886, 0.6631], ["O", 0.2909, 0.5589, 0.1064], ["Al", 0.1729, 0.8042, 0.6327], ["O", 0.8402, 0.9935, 0.3123], ["O", 0.6568, 0.6669, 0.7477], ["O", 0.7641, 0.7829, 0.9326], ["O", 0.5372, 0.4757, 0.1545], ["O", 0.6066, 0.0345, 0.5597], ["O", 0.4166, 0.7507, 0.1555], ["O", 0.8214, 0.1743, 0.1426], ["O", 0.0968, 0.6714, 0.663], ["O", 0.4273, 0.6044, 0.5528], ["O", 0.5571, 0.8798, 0.8508], ["O", 0.4091, 0.2076, 0.8717], ["O", 0.9981, 0.7172, 0.9174], ["O", 0.3662, 0.0556, 0.6828], ["Si", 0.8522, 0.8967, 0.41], ["O", 0.3653, 0.3911, 0.006], ["Si", 0.6972, 0.1406, 0.5456], ["Si", 0.6433, 0.3551, 0.6936], ["Si", 0.2157, 0.8057, 0.3491], ["O", 0.2706, 0.1726, 0.0629], ["O", 0.0087, 0.0481, 0.177], ["O", 0.0321, 0.5994, 0.3004], ["Si", 0.2675, 0.0591, 0.5841], ["O", 0.5467, 0.6729, 0.3484], ["O", 0.7285, 0.8298, 0.4497], ["O", 0.6779, 0.5925, 0.5017], ["O", 0.3403, 0.3753, 0.2649], ["O", 0.8003, 0.5939, 0.2906], ["O", 0.6816, 0.7827, 0.2311], ["O", 0.1799, 0.3664, 0.9062], ["O", 0.2098, 0.7176, 0.2407], ["O", 0.5519, 0.4593, 0.7019], ["Al", 0.2893, 0.2653, 0.9508], ["Al", 0.7915, 0.2821, 0.045], ["O", 0.1998, 0.0857, 0.8446], ["O", 0.3234, 0.7999, 0.6124], ["Si", 0.1947, 0.3131, 0.5375], ["O", 0.5928, 0.52, 0.9401], ["Al", 0.561, 0.2149, 0.908], ["O", 0.7593, 0.4364, 0.1128], ["Al", 0.1445, 0.7247, 0.8888], ["Al", 0.3469, 0.0712, 0.8298], ["Si", 0.8668, 0.0462, 0.1796], ["Al", 0.5492, 0.572, 0.8055], ["O", 0.8675, 0.6514, 0.6536], ["O", 0.1873, 0.3852, 0.6556], ["O", 0.0241, 0.8189, 0.1622], ["O", 0.524, 0.8101, 0.5845], ["Al", 0.4419, 0.06, 0.34], ["O", 0.1667, 0.8376, 0.7896], ["O", 0.3479, 0.0217, 0.4688], ["Si", 0.6239, 0.4448, 0.0522], ["Al", 0.7006, 0.6927, 0.3592], ["O", 0.4817, 0.2134, 0.3627]]}, "structure_after_r2scan": {"lattice_angstrom": [[12.056, 0.014, -0.168], [0.014, 11.243, 0.031], [-0.168, 0.031, 11.168]], "sites_fractional": [["Al", 0.5911, 0.2954, 0.3912], ["O", 0.3889, 0.9923, 0.9672], ["O", 0.838, 0.5565, 0.906], ["O", 0.2189, 0.1941, 0.5714], ["O", 0.4182, 0.6142, 0.798], ["O", 0.3476, 0.8158, 0.4419], ["Al", 0.1042, 0.009, 0.7544], ["Al", 0.0163, 0.4519, 0.3684], ["O", 0.1069, 0.3451, 0.4199], ["Si", 0.7897, 0.435, 0.2725], ["O", 0.3172, 0.3645, 0.4715], ["O", 0.8614, 0.3076, 0.9248], ["Si", 0.3153, 0.0657, 0.0832], ["Si", 0.3006, 0.731, 0.1143], ["O", 0.506, 0.4323, 0.4055], ["O", 0.634, 0.2825, 0.0159], ["O", 0.5896, 0.9078, 0.1002], ["Si", 0.1101, 0.9561, 0.1961], ["O", 0.6117, 0.1315, 0.3901], ["O", 0.1753, 0.9741, 0.5983], ["Al", 0.405, 0.4743, 0.1202], ["Al", 0.1402, 0.4706, 0.768], ["O", 0.9146, 0.9013, 0.5532], ["O", 0.1909, 0.941, 0.3158], ["Al", 0.8654, 0.4275, 0.8325], ["Al", 0.5336, 0.8154, 0.2391], ["O", 0.916, 0.394, 0.2769], ["O", 0.8371, 0.9381, 0.113], ["O", 0.1482, 0.7684, 0.4605], ["O", 0.1837, 0.6075, 0.8382], ["O", 0.7373, 0.8776, 0.719], ["O", 0.2212, 0.7795, 0.008], ["O", 0.401, 0.0553, 0.1916], ["O", 0.7669, 0.4173, 0.6971], ["Al", 0.6761, 0.7887, 0.8334], ["Si", 0.407, 0.6947, 0.6604], ["O", 0.1964, 0.0027, 0.0963], ["O", 0.7723, 0.0843, 0.5842], ["O", 0.9649, 0.039, 0.7521], ["Al", 0.9782, 0.7115, 0.2238], ["Al", 0.0309, 0.6763, 0.4517], ["O", 0.7124, 0.3434, 0.3392], ["Si", 0.3888, 0.3682, 0.3562], ["O", 0.9232, 0.7658, 0.3698], ["O", 0.99, 0.4789, 0.7476], ["O", 0.8852, 0.6621, 0.1177], ["Si", 0.5253, 0.9413, 0.9743], ["Al", 0.3107, 0.5438, 0.9028], ["O", 0.5913, 0.0535, 0.9265], ["O", 0.654, 0.2302, 0.7813], ["Al", 0.7289, 0.8423, 0.105], ["Al", 0.5149, 0.5796, 0.4586], ["Al", 0.6471, 0.8569, 0.5934], ["Si", 0.9619, 0.5802, 0.6402], ["O", 0.6255, 0.2602, 0.5585], ["Al", 0.7185, 0.5702, 0.6498], ["O", 0.9683, 0.5299, 0.5028], ["O", 0.5142, 0.9276, 0.3502], ["Si", 0.8764, 0.674, 0.9745], ["Al", 0.4492, 0.912, 0.4936], ["Al", 0.8572, 0.9835, 0.6691], ["O", 0.3265, 0.5955, 0.0591], ["Al", 0.1633, 0.8095, 0.6266], ["O", 0.8396, 0.9893, 0.3376], ["O", 0.644, 0.653, 0.7573], ["O", 0.7623, 0.7676, 0.9627], ["O", 0.5435, 0.4566, 0.1613], ["O", 0.5771, 0.9959, 0.5675], ["O", 0.4202, 0.7884, 0.1378], ["O", 0.8231, 0.1645, 0.1583], ["O", 0.0547, 0.683, 0.6221], ["O", 0.4169, 0.5917, 0.5651], ["O", 0.5461, 0.8342, 0.8818], ["O", 0.4233, 0.2083, 0.8516], ["O", 0.9871, 0.7253, 0.9202], ["O", 0.3724, 0.0324, 0.6783], ["Si", 0.8528, 0.8776, 0.4284], ["O", 0.4057, 0.4221, 0.9695], ["Si", 0.6533, 0.1102, 0.5284], ["Si", 0.6516, 0.333, 0.6871], ["Si", 0.2384, 0.8124, 0.3611], ["O", 0.2972, 0.2012, 0.0429], ["O", 0.0121, 0.0533, 0.2111], ["O", 0.0491, 0.5986, 0.3123], ["Si", 0.28, 0.0661, 0.5733], ["O", 0.5368, 0.6833, 0.345], ["O", 0.7284, 0.8163, 0.4645], ["O", 0.6546, 0.595, 0.5118], ["O", 0.332, 0.4276, 0.2411], ["O", 0.7727, 0.5681, 0.3138], ["O", 0.6845, 0.7733, 0.2337], ["O", 0.2284, 0.3982, 0.8694], ["O", 0.2472, 0.7219, 0.2476], ["O", 0.5632, 0.4386, 0.7032], ["Al", 0.3245, 0.2959, 0.9277], ["Al", 0.7942, 0.2699, 0.0516], ["O", 0.2055, 0.0937, 0.8265], ["O", 0.295, 0.7623, 0.672], ["Si", 0.1985, 0.3308, 0.5249], ["O", 0.6161, 0.5108, 0.9488], ["Al", 0.568, 0.1984, 0.896], ["O", 0.7555, 0.4154, 0.1236], ["Al", 0.1259, 0.7475, 0.8923], ["Al", 0.3455, 0.0717, 0.8235], ["Si", 0.877, 0.0403, 0.2036], ["Al", 0.5508, 0.5458, 0.8163], ["O", 0.845, 0.6385, 0.6586], ["O", 0.1752, 0.4212, 0.6311], ["O", 0.0534, 0.8293, 0.1726], ["O", 0.5068, 0.7967, 0.612], ["Al", 0.4634, 0.0798, 0.33], ["O", 0.1228, 0.8531, 0.776], ["O", 0.3675, 0.0506, 0.4606], ["Si", 0.6283, 0.4239, 0.0604], ["Al", 0.6886, 0.6803, 0.3648], ["O", 0.4535, 0.2435, 0.3298]]}, "run_times": ["r²SCAN and HSE06 on the channel in our DFT code, 2 runs (3 to 12 atoms): 22 to 28 s each on 16 vCPUs (AMD EPYC, Intel Xeon).", "melt, quench and vibrations of the glass with PET-MAD, 6 runs (116 atoms): 2,317 to 2,415 s each on 4 vCPUs (AMD EPYC).", "r²SCAN relaxation of the glass in our DFT code, 6 runs (116 atoms): 118 to 211 s each on 16 vCPUs (AMD EPYC, Intel Xeon).", "levels of the glass in our DFT code, once with HSE06 and twice with dielectric-dependent PBE0, 6 runs (116 atoms): 167 to 314 s each on 16 vCPUs (AMD EPYC, Intel Xeon).", "melt and quench of the film with PET-MAD, 16 runs (147 atoms): 955 to 2,383 s each on 4 vCPUs (AMD EPYC, Intel Xeon).", "relaxation of the sheet on the film with PET-MAD and D3, 16 runs (183 atoms): 334 to 704 s each on 4 vCPUs (AMD EPYC, Intel Xeon).", "r²SCAN+rVV10 relaxation of the stack in our DFT code, 16 runs (183 atoms): 50 to 267 s each on 16 vCPUs (AMD EPYC, Intel Xeon)."]}